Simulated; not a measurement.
{"material": "amorphous SiO₂/largely crystalline HfO₂ with an oxide layer of 50% Li and 50% Ta", "family": "dipole layers between amorphous silica and largely crystalline hafnia", "design": {"dopant": "Li", "codopant": "Ta", "share": 50}, "added_cations_1e14_per_cm2": {"Li": 3.63, "Ta": 3.63}, "method": "Learned potentials made this structure. NEP89 quenched the two films, and PET-MAD relaxed them, and then, with every mass set to 25 u, melted the middle of the stack at 5000 K, held it at 3200 K for 4.5 ps, cooled it to 1400 K in 9 ps and then to 100 K, and relaxed it. r²SCAN at 500 eV (PAW, Γ point, dipole correction) then relaxed it for up to 12 steps, towards 0.12 eV/Å. Atoms tagged 0 stayed where the potentials put them, and those tagged 2 moved as one body. The undoped stacks' and crystalline oxides' values were calculated beforehand in the DFT code, with the same PAW files. A threshold shift is the vacuum step of a blank, which is the same stack with a layer of HfO₂, less this stack's.", "check_against_measurements": "This method missed its check: for six elements, differences between mean shifts were 0.32 V off, where 0.25 was allowed and predicting no change gives 0.44. That supports a large change's direction, and not its size. The other quantities are unchecked. No measured shift was compared for Li.", "limits": "There is no silicon channel, gate metal or fixed charge, and the layer was put at the interface by hand. The potentials have no explicit long-range electrostatics. PET-MAD's energies favour large dipoles more than r²SCAN's do, so it probably exaggerates differences between layers. The slab's free faces can set its gap. The melt's height is fixed by an assumed volume for each oxide, which the added thickness mostly repeats.", "note": "This is one small glass. Its step scatters from glass to glass by 0.6 to 1.2 V, depending on the layer, so only the mean of many is a prediction. A state's shares are as the DFT code divides it among the atoms, and another division would give other shares.", "zero_of_the_shifts": "The blank only adds HfO₂ to HfO₂, which should shift nothing, yet its vacuum step lies 0.26 ± 0.05 V from that of the stack with no layer, for an unknown cause. So the zero of these shifts is unsure by about that much, and those from the blank were mostly more negative than the measured ones.", "threshold_shift_of_all_cells_V": {"mean": -0.584, "standard_error": 0.069, "cells": 128, "mean_from_the_stack_with_no_layer": -0.319}, "r2SCAN": {"vacuum_step_hafnia_less_silica_eV": -0.094, "slab_gap_eV": 3.836, "highest_filled_state_shares": {"O": 0.95, "Si": 0.0, "Hf": 0.04, "Ta": 0.0, "Li": 0.0}, "lowest_empty_state_shares": {"O": 0.35, "Si": 0.01, "Hf": 0.16, "Ta": 0.47, "Li": 0.01}, "threshold_shift_V": -1.767, "largest_force_left_eV_per_angstrom": 0.076, "dopants": {"Li": {"effective_coordination_number": 2.93, "oxygen_bond_angstrom": 1.981, "share_of_its_oxygens_on_Si": 0.36, "share_of_its_oxygens_on_Hf": 0.73}, "Ta": {"effective_coordination_number": 5.18, "oxygen_bond_angstrom": 1.951, "share_of_its_oxygens_on_Si": 0.18, "share_of_its_oxygens_on_Hf": 0.82}}, "Si_O_Si_bridges": 43, "oxygens_on_one_Si": 10, "O_O_bonds": 0}, "structure_from_the_learned_potentials": {"cell_angstrom": [10.5, 10.5, 29.0], "elements": "O O O O Si O Si O O O O O Si O O Si Si Si O Si Si O O O Si O Si O O Si O O O Si O O O O O Si Si O O Si O O O O O Si Si O O O O O O Si Si O Si O O O Si Si O O Si O O Si O Hf Hf O O O O O O O O O O O O Hf O O Hf Hf O O O Hf Hf O O Hf O Hf Hf O Hf Hf Hf Hf O O Hf O Hf O O O O O O O O O O Hf O O O O Hf Hf Hf Hf O O O O Hf O Hf O O Hf O O O Ta O Ta Ta Li O Li O O Li O O O O O O Li Ta O", "tags": "01001111001000010100011011110001001000001110110010001011111100011010110121211222221112211222122211121112112111222212111121112122211212222221211111111111111111111111", "positions_angstrom": [[7.958, 3.794, 7.793], [6.673, 10.017, 12.346], [5.118, 6.359, 5.492], [9.864, 5.05, 6.242], [2.886, 9.762, 9.677], [0.822, 2.875, 9.925], [3.306, 5.446, 10.208], [4.632, 8.588, 12.57], [9.252, 0.925, 7.944], [0.346, 1.408, 5.811], [4.84, 5.602, 10.653], [6.62, 9.999, 7.806], [1.799, 3.466, 8.755], [5.679, 4.941, 7.581], [5.818, 0.955, 5.634], [7.966, 6.242, 12.004], [1.825, 1.175, 6.488], [3.764, 8.648, 13.953], [1.164, 7.209, 6.699], [4.845, 2.131, 6.184], [5.746, 4.946, 5.949], [6.255, 3.561, 9.848], [4.951, 3.614, 12.367], [1.703, 10.051, 6.494], [1.028, 1.406, 10.623], [2.412, 6.676, 19.351], [9.407, 4.581, 14.085], [2.599, 1.149, 19.581], [5.318, 7.782, 7.822], [0.31, 5.913, 7.273], [3.46, 8.271, 6.148], [2.296, 5.999, 11.426], [8.858, 8.914, 8.973], [5.643, 9.071, 8.756], [2.653, 8.746, 10.94], [2.117, 8.838, 8.573], [7.311, 4.863, 5.484], [4.976, 3.59, 5.432], [1.847, 2.175, 7.776], [2.095, 8.552, 6.974], [9.488, 7.507, 9.554], [6.987, 7.425, 12.522], [7.837, 0.495, 10.162], [9.296, 1.217, 6.314], [7.068, 4.9, 11.883], [3.134, 3.976, 9.544], [4.357, 10.012, 9.073], [9.771, 6.56, 8.299], [6.108, 8.538, 10.232], [6.4, 3.652, 8.265], [5.002, 7.804, 6.222], [8.697, 2.614, 5.738], [8.491, 6.727, 10.56], [8.28, 0.032, 5.765], [5.948, 4.548, 14.744], [4.216, 2.302, 17.508], [2.795, 6.647, 9.241], [9.093, 0.023, 9.262], [7.636, 0.713, 11.746], [0.362, 7.649, 10.413], [6.719, 10.214, 6.169], [3.318, 1.574, 5.911], [5.481, 2.404, 7.694], [1.116, 1.627, 12.193], [6.08, 8.587, 11.857], [8.514, 4.124, 6.296], [2.413, 0.732, 10.082], [6.064, 8.851, 5.544], [5.727, 4.344, 11.144], [4.402, 7.588, 14.98], [1.253, 4.799, 8.006], [1.942, 7.347, 10.494], [6.389, 2.464, 21.744], [9.707, 4.402, 17.45], [7.854, 2.462, 23.137], [4.291, 5.396, 17.44], [9.579, 1.053, 17.891], [1.136, 5.965, 21.747], [1.136, 9.469, 21.744], [1.139, 2.468, 21.754], [9.112, 9.478, 21.546], [3.9, 7.718, 23.503], [5.19, 0.872, 19.866], [6.769, 2.011, 12.005], [2.948, 2.499, 15.333], [6.706, 4.21, 23.566], [3.863, 9.479, 21.548], [9.279, 9.596, 19.349], [0.763, 3.13, 16.936], [3.898, 4.216, 23.514], [5.276, 7.713, 22.037], [7.859, 5.961, 23.136], [4.937, 10.13, 17.366], [1.461, 7.717, 23.556], [9.114, 2.465, 21.555], [5.27, 0.715, 22.036], [4.198, 6.04, 19.413], [10.489, 7.357, 15.269], [9.115, 5.851, 13.072], [0.02, 0.718, 22.039], [2.233, 7.995, 16.815], [5.246, 6.029, 15.796], [3.521, 0.765, 16.262], [6.712, 7.712, 23.562], [2.674, 3.935, 16.745], [5.934, 9.634, 18.947], [7.859, 9.466, 23.133], [1.039, 1.954, 18.672], [10.357, 0.776, 20.006], [0.631, 0.149, 14.56], [2.608, 5.965, 23.133], [6.386, 9.464, 21.747], [2.607, 2.466, 23.141], [9.146, 4.216, 23.51], [1.646, 0.569, 17.043], [1.455, 0.714, 23.565], [6.048, 1.643, 14.624], [2.919, 5.285, 15.098], [9.526, 6.373, 17.936], [8.038, 3.47, 18.107], [9.146, 0.714, 23.511], [10.413, 7.987, 19.926], [10.265, 3.452, 19.382], [0.898, 7.275, 18.303], [6.703, 0.715, 23.562], [9.119, 4.966, 15.609], [3.897, 0.718, 23.51], [1.458, 4.218, 23.568], [0.024, 7.717, 22.034], [8.58, 2.179, 19.458], [8.635, 7.716, 16.623], [0.022, 4.214, 22.042], [0.325, 3.819, 13.854], [9.113, 5.967, 21.55], [9.151, 7.718, 23.503], [3.866, 5.962, 21.55], [2.608, 9.469, 23.131], [3.864, 2.47, 21.555], [5.271, 4.211, 22.041], [4.939, 4.133, 19.905], [6.387, 5.96, 21.751], [10.243, 1.788, 13.659], [5.239, 7.761, 19.7], [7.619, 0.378, 19.547], [3.842, 10.167, 14.519], [4.005, 2.374, 19.437], [7.719, 8.71, 18.258], [1.799, 6.892, 15.434], [6.44, 3.108, 13.625], [7.553, 0.644, 15.384], [1.247, 5.609, 16.987], [0.49, 8.908, 13.803], [2.481, 3.573, 18.833], [10.419, 0.301, 10.148], [2.346, 3.736, 13.835], [2.222, 8.087, 13.851], [8.718, 9.531, 15.684], [8.391, 3.334, 13.669], [6.91, 6.894, 16.263], [10.31, 9.001, 17.597], [9.255, 1.574, 15.448], [5.202, 0.449, 13.389], [10.22, 0.141, 16.25], [8.983, 0.709, 12.597]]}, "structure_after_r2SCAN": {"cell_angstrom": [10.5, 10.5, 29.0], "elements": "O O O O Si O Si O O O O O Si O O Si Si Si O Si Si O O O Si O Si O O Si O O O Si O O O O O Si Si O O Si O O O O O Si Si O O O O O O Si Si O Si O O O Si Si O O Si O O Si O Hf Hf O O O O O O O O O O O O Hf O O Hf Hf O O O Hf Hf O O Hf O Hf Hf O Hf Hf Hf Hf O O Hf O Hf O O O O O O O O O O Hf O O O O Hf Hf Hf Hf O O O O Hf O Hf O O Hf O O O Ta O Ta Ta Li O Li O O Li O O O O O O Li Ta O", "tags": "01001111001000010100011011110001001000001110110010001011111100011010110121211222221112211222122211121112112111222212111121112122211212222221211111111111111111111111", "positions_angstrom": [[7.958, 3.794, 7.793], [6.773, 10.119, 12.347], [5.118, 6.359, 5.492], [9.864, 5.05, 6.242], [2.892, 9.761, 9.68], [0.81, 2.868, 9.906], [3.335, 5.44, 10.211], [4.717, 8.732, 12.575], [9.252, 0.925, 7.944], [0.346, 1.408, 5.811], [4.864, 5.591, 10.666], [6.62, 9.999, 7.806], [1.799, 3.466, 8.755], [5.679, 4.941, 7.581], [5.818, 0.955, 5.634], [8.037, 6.317, 12.038], [1.825, 1.175, 6.488], [3.99, 8.839, 14.038], [1.164, 7.209, 6.699], [4.845, 2.131, 6.184], [5.746, 4.946, 5.949], [6.281, 3.585, 9.857], [5.066, 3.678, 12.448], [1.703, 10.051, 6.494], [1.054, 1.4, 10.601], [2.802, 7.011, 19.424], [9.6, 4.701, 14.103], [2.961, 1.469, 19.716], [5.318, 7.782, 7.822], [0.31, 5.913, 7.273], [3.46, 8.271, 6.148], [2.32, 6.0, 11.418], [8.858, 8.914, 8.973], [5.643, 9.071, 8.756], [2.683, 8.744, 10.939], [2.117, 8.838, 8.573], [7.311, 4.863, 5.484], [4.976, 3.59, 5.432], [1.847, 2.175, 7.776], [2.095, 8.552, 6.974], [9.512, 7.518, 9.553], [7.07, 7.524, 12.526], [7.92, 0.571, 10.205], [9.296, 1.217, 6.314], [7.14, 4.973, 11.893], [3.136, 3.974, 9.54], [4.357, 10.012, 9.073], [9.771, 6.56, 8.299], [6.149, 8.595, 10.236], [6.4, 3.652, 8.265], [5.002, 7.804, 6.222], [8.697, 2.614, 5.738], [8.531, 6.753, 10.57], [8.28, 0.032, 5.765], [6.196, 4.77, 14.767], [4.55, 2.598, 17.595], [2.842, 6.647, 9.236], [9.116, 0.025, 9.272], [7.756, 0.816, 11.798], [0.403, 7.654, 10.377], [6.719, 10.214, 6.169], [3.318, 1.574, 5.911], [5.481, 2.404, 7.694], [1.184, 1.618, 12.159], [6.161, 8.694, 11.864], [8.514, 4.124, 6.296], [2.436, 0.745, 10.037], [6.064, 8.851, 5.544], [5.8, 4.373, 11.178], [4.733, 7.803, 15.017], [1.253, 4.799, 8.006], [1.978, 7.347, 10.487], [6.784, 2.802, 21.84], [10.078, 4.689, 17.522], [8.249, 2.8, 23.233], [4.642, 5.714, 17.502], [9.957, 1.412, 17.97], [1.531, 6.303, 21.844], [1.532, 9.807, 21.84], [1.534, 2.806, 21.85], [9.507, 9.816, 21.643], [4.295, 8.056, 23.599], [5.571, 1.215, 19.951], [6.933, 2.139, 12.084], [3.337, 2.758, 15.403], [7.101, 4.548, 23.662], [4.258, 9.817, 21.644], [9.644, 9.911, 19.478], [1.144, 3.412, 16.996], [4.294, 4.554, 23.61], [5.671, 8.051, 22.134], [8.254, 6.299, 23.232], [5.347, 10.439, 17.455], [1.856, 8.055, 23.652], [9.51, 2.803, 21.651], [5.665, 1.053, 22.132], [4.583, 6.371, 19.508], [10.723, 7.609, 15.386], [9.204, 5.961, 13.099], [0.415, 1.056, 22.135], [2.522, 8.265, 16.864], [5.612, 6.292, 15.862], [3.893, 1.043, 16.339], [7.107, 8.05, 23.658], [3.05, 4.196, 16.828], [6.301, 9.964, 19.071], [8.254, 9.804, 23.229], [1.417, 2.243, 18.757], [10.728, 1.091, 20.09], [0.894, 0.399, 14.638], [3.004, 6.303, 23.229], [6.781, 9.802, 21.844], [3.002, 2.804, 23.238], [9.541, 4.554, 23.606], [2.021, 0.859, 17.123], [1.85, 1.053, 23.662], [6.246, 1.819, 14.745], [3.13, 5.502, 15.155], [9.872, 6.667, 18.015], [8.402, 3.793, 18.212], [9.541, 1.052, 23.608], [10.781, 8.302, 20.03], [10.649, 3.758, 19.437], [1.253, 7.584, 18.422], [7.098, 1.053, 23.658], [9.474, 5.09, 15.643], [4.292, 1.056, 23.606], [1.853, 4.557, 23.664], [0.419, 8.056, 22.131], [8.951, 2.514, 19.563], [8.95, 8.029, 16.779], [0.418, 4.552, 22.138], [0.498, 3.931, 13.77], [9.508, 6.305, 21.647], [9.546, 8.057, 23.6], [4.261, 6.3, 21.646], [3.003, 9.807, 23.228], [4.259, 2.808, 21.652], [5.666, 4.549, 22.138], [5.304, 4.46, 19.994], [6.782, 6.298, 21.847], [10.388, 1.915, 13.67], [5.616, 8.087, 19.796], [8.0, 0.71, 19.646], [4.106, 10.355, 14.603], [4.363, 2.702, 19.539], [8.072, 9.002, 18.413], [2.027, 7.104, 15.551], [6.597, 3.268, 13.7], [7.804, 0.888, 15.568], [1.567, 5.888, 17.135], [0.725, 9.112, 13.983], [2.846, 3.88, 18.921], [10.47, 0.27, 10.122], [2.613, 3.955, 13.961], [2.456, 8.284, 13.968], [9.021, 9.832, 15.842], [8.549, 3.473, 13.72], [7.274, 7.137, 16.325], [10.658, 9.324, 17.711], [9.515, 1.822, 15.515], [5.422, 0.627, 13.471], [10.541, 0.45, 16.365], [9.096, 0.786, 12.664]]}, "run_times": ["melt and quench of 2 cells with the learned potential PET-MAD, 64 runs (164 atoms): 1,994 to 6,087 s each on 4 vCPUs (AMD EPYC, Intel Xeon).", "r²SCAN relaxation, 128 runs (164 atoms): 133 to 857 s each on 16 vCPUs (AMD EPYC, Intel Xeon).", "HSE06 single point, 4 runs (164 atoms): 592 to 781 s each on 16 vCPUs (AMD EPYC, Intel Xeon)."]}